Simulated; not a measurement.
{"formula": "NaBH4", "space_group": "P4_2/nmc", "property": "point defect", "of": {"defect": "interstitial Li"}, "method": {"name": "r²SCAN supercell at one k-point, searched from several starting structures in PBEsol, corrected for its size, and set against HSE06's band edges", "program": "VASP 6.6.1, with our DFT code for the band edges and the permittivity, and pydefect 0.10.1 for the correction"}, "notes": ["Charges from +1 to −1 were calculated, in a supercell of 96 atoms whose images lie 10.4 Å apart. There, at one mean-value k-point, away from Γ, VASP relaxed six defect structures with PBEsol, and then, with r²SCAN, the best at each charge that the defect held. A relaxation stops, often at its first step in the second functional, once it is predicted to gain under 4 meV more in the first or 8 meV in the second, and that gain is counted. One that runs out of steps may have up to 50 meV left. The size correction (after Kumagai and Oba) uses a static permittivity of 4.9 to 7.6 by axis.", "Only its likeliest places were calculated, so a lower one may have been missed. Only the nearest neighbours are listed, so longer bonds may be left out.", "The remaining notes are on the crystal's structure and ground state.", "The gap in r²SCAN is typically 20 to 30% too narrow, by our tests."], "caution": "Some of these results are doubtful; see the notes after them.", "values": {"stable_charges": null, "transition_levels": null, "formation_energy_with_fermi_level_at_valence_band_top_eV": null, "formation_energy_with_fermi_level_in_mid_gap_eV": null}, "structure": {"origin_choice": 2, "cell": {"a": 4.294, "c": 5.803}, "sites": [["Na", "2a", 0.75, 0.25, 0.75], ["B", "2b", 0.75, 0.25, 0.25], ["H", "8g", 0.25, 0.5175, 0.6295]], "relaxed_in": "r²SCAN", "starting_structure": "a calculated one from the Materials Project"}, "ground_state": {"method": "r²SCAN", "program": "our DFT code", "energy_above_hull_meV_per_atom": 0, "magnetic_order": "none"}, "notes_on_the_results": {"notes": ["The band edges are HSE06's, by our DFT code, 7.6 eV apart. Aligned by the mean electrostatic potential, HSE06's valence-band top lies 0.55 eV below r²SCAN's, and its conduction-band bottom 0.25 eV above r²SCAN's, whose gap is 6.82 eV with the supercell's settings. Unless it is said below, a deep level stays put while those edges move, so its depth changes by that edge's shift.", "The defect's levels aren't settled, since at a charge of −1 the whole cell rearranged. Started from the same rearrangement, the perfect supercell gains nothing that matters in PBEsol, so the rearrangement is the defect's own, and reaches too far for this cell.", "The study goes on without counting those runs of the defect, so none of the numbers below is settled. That leaves no calculated state at a charge of −1, though one there may be stable. It may lie far lower, so any formation energy below may be far too high, and any charge beyond those that were calculated is a guess. As the Fermi level rises through the gap, the defect's charge goes from +1 to 0. (+1/0) is shallow: no deeper state of its electron was found, and a hydrogen-like model with a calculated band mass of 0.55 free-electron masses binds it by roughly 0.17 eV.", "At a charge of +1, it has 8 H at 1.82 to 2.19 Å and 2 B at 2.19 Å.", "Formation energy, not settled: 0.05 eV with the Fermi level in mid-gap (−3.76 eV at the valence-band top and 3.69 eV at the conduction-band bottom), with a chemical potential, counted from the element at 0 K, of −0.46 eV for Li, in equilibrium with solid LiH from the Materials Project, solid NaH from the Materials Project and solid Na₂B₁₂H₁₂ from the Materials Project. By these energies the crystal can't form from H₂ at 1000 K and 1 bar (−0.71 eV for H), so the growth that needs the least of that gas is taken, whether or not it is the best. Where the energy is below zero, the defect would form until it had moved the Fermi level.", "At a charge of −1 at least one starting structure didn't settle, or rearranged the whole cell, and is left out.", "These further numbers aren't settled. A state at a charge of −1 isn't counted, since the whole cell rearranged. If it is counted, then by r²SCAN's own states, at +1 and −1, (+1/−1) lies 1.00 eV below the conduction-band bottom.", "The remaining notes are on the crystal's structure and ground state.", "The crystal's relaxation began in space group P-42_1c with 12 atoms in the primitive cell, and ended within 0.03 Å of the higher symmetry of space group P4_2/nmc."], "on_the_method": {"known_error": "This sort of defect wasn't checked systematically, but donors' levels deeper than 0.1 eV were 0.4 eV from measured ones on average, and anion vacancies' 0.6 eV; formation energies were 0.5 eV off for Schottky and Frenkel pairs, nearly all in halides, and a like calculation of neutral oxygen vacancies was 0.8 eV off."}}, "run_times": {"this_property": ["Our DFT code, r²SCAN single point, 2 runs (12 atoms): 4 s (96 k-points) and 6 s (360 k-points) on 4 vCPUs (Intel Xeon).", "Our DFT code, HSE06 single point with band energies (12 atoms, 54 k-points, bands at 4 k-points): 17 s on 16 vCPUs (AMD EPYC).", "Our DFT code, r²SCAN single point with band energies (12 atoms, 245 k-points, bands at 4 k-points): 5 s on 4 vCPUs (Intel Xeon).", "Our DFT code, r²SCAN DFPT Γ-point phonons, permittivity and Born charges with their ground state (12 atoms, 96 k-points, further k-points of its own for the field's response): 15 s on 16 vCPUs (AMD EPYC).", "pydefect, finite-size charge corrections, 7 runs: 2 to 3 s each on 4 vCPUs (AMD EPYC), summing to 17 s.", "Its runs, timed or not, include those on the perfect crystal, and any on an element, but not those behind its hull of competing phases."]}}